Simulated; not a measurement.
{"formula": "ScZrZnGa", "space_group": "F-43m", "property": "plasma frequency and Fermi velocity", "method": {"name": "r²SCAN", "program": "The DFT code and BoltzTraP2 26.3.1", "known_error": "In our tests on 28 metals, its plasma frequencies missed the measured ones by 13% in the median and were mostly too high, most of all in the magnets Fe and FeSn, at 1.7 and 2.6 times the measured."}, "notes": ["BoltzTraP2 interpolated the bands from 104 irreducible k-points. The sums over the Fermi surface are at 300 K, without spin–orbit coupling. The plasma frequency is Drude's, unscreened. All electrons are taken to have one mean free path λ, which isn't calculated. Correlations that make electrons heavier are left out."], "values": {"plasma_frequency_eV": 2.49, "rms_fermi_velocity_1e5_m_per_s": 3.49, "resistivity_times_mean_free_path_1e-16_ohm_m2": 31.7}, "structure": {"cell": {"a": 6.65}, "sites": [["Sc", "4a", 0, 0, 0], ["Zr", "4b", 0.5, 0.5, 0.5], ["Zn", "4c", 0.25, 0.25, 0.25], ["Ga", "4d", 0.75, 0.75, 0.75]], "relaxed_in": "r²SCAN", "starting_structure": "a calculated one from the Alexandria database"}, "ground_state": {"method": "r²SCAN", "program": "dft", "energy_above_hull_meV_per_atom": 86, "magnetic_order": "none"}, "notes_on_the_results": {"notes": ["On their own k-mesh, these sums have 0.36 states per eV and atom at the Fermi level."]}, "run_times": {"this_property": ["r²SCAN single point with band energies, 3 runs (4 atoms, 9×9×9 k-mesh): from 7 s (bands at 45 k-points) to 12 s (bands at 320 k-points) on 4 vCPUs, summing to 29 s.", "BoltzTraP2, band interpolation and Boltzmann transport, 2 runs (4 atoms, 3 bands): 9 s (45 irreducible k-points) and 9 s (104 irreducible k-points) on 4 vCPUs (AMD EPYC).", "Together these used 3.1 vCPU-minutes."]}}